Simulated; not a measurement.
{"formula": "CaTa2O6", "space_group": "Pnma", "property": "surface energy and band edges", "of": {"face": "(0 1 0)", "termination": "half a plane of CaO2, with O at 1.42 Å beneath it as cut"}, "method": {"name": "r²SCAN on a slab, with HSE06 for the band edges that are marked so", "program": "dft", "known_error": "In our tests on ten faces, ionisation energies were on average 0.4 eV off in HSE06 and 0.8 in r²SCAN, and up to 1.1 and 1.7 too low (MgO), and seven faces' affinities 0.3 and 0.4 eV off on average, and up to 0.9 and 1.2; the surface energy is untested."}, "notes": ["The band edges are the crystal's own, and leave out the face's states in the gap.", "The cut leaves half of one plane on each side, and a face that ends in a whole plane can have very different values.", "The cut breaks 10.1 Ca–O (2.41 to 2.53 Å) and 6.7 Ta–O (1.96 to 1.98 Å) bonds per nm², for the two new faces together.", "The slab is bare and stoichiometric. A learned potential (PET-OMat) chose its cut and starting positions, from which r²SCAN relaxed it, with its middle held. A reconstruction may have been missed.", "The values leave out spin–orbit coupling.", "The remaining notes are on the crystal's structure and ground state.", "In a wide-gap oxide of Ti, V, Nb, Ta, Mo or W, the gap in r²SCAN is typically 0 to 15% below the measured edge of absorption, by our tests."], "caution": "Some of these results are doubtful; see the notes after them.", "values": {"surface_energy_J_per_m2": 1.2, "ionisation_energy_eV": 7.16, "electron_affinity_eV": 3.07, "ionisation_energy_hse06_eV": 7.94, "electron_affinity_hse06_eV": 2.79, "gap_at_face_eV": 3.76, "filled_surface_states_above_valence_top_eV": 0.33, "tensile_surface_stress_averaged_over_directions_N_per_m": 0.8, "outer_atoms_move_out_from_slab_middle_A": {"Ca": -0.13, "O": 0.01}}, "structure": {"cell": {"a": 11.093, "b": 7.505, "c": 5.363}, "sites": [["Ca", "4c", 0.0419, 0.25, 0.0416], ["Ta", "8d", 0.1411, 0.5056, 0.538], ["O", "4c", 0.1449, 0.25, 0.4479], ["O", "4c", 0.378, 0.25, 0.1631], ["O", "8d", 0.0241, 0.5406, 0.2712], ["O", "8d", 0.2122, 0.061, 0.8704]], "relaxed_in": "r²SCAN", "starting_structure": "a measured one from the Crystallography Open Database", "slab": {"atoms": 108, "thickness_A": 22.5, "surface_cell": {"a": 5.36, "b": 11.09, "gamma": 90.0}}}, "ground_state": {"method": "r²SCAN", "program": "dft", "energy_above_hull_meV_per_atom": 0, "magnetic_order": "none"}, "notes_on_the_results": {"notes": ["The surface energy isn't converged with thickness: a thinner slab gives 1.1 J/m².", "The surface stress isn't converged with thickness: a thinner slab gives 1.5 N/m."]}, "run_times": {"this_property": ["The learned potential PET-OMat, first guess at the structure, which DFT may not use (36 atoms): 9 s on 4 vCPUs (Intel Xeon).", "The learned potential PET-OMat, screening and relaxations of candidate slabs, 4 runs: from 90 s (at most 128 atoms, 1 face) to 9.1 min (at most 128 atoms, 11 faces) on 16 vCPUs (AMD EPYC), summing to 20 min.", "r²SCAN relaxation in a fixed cell, 6 runs (cell with vacuum): from 42 s (36 atoms, 9 k-points, 7 steps) to 28 min (180 atoms, 6 k-points, 6 steps) on 16 vCPUs (AMD EPYC), summing to 61 min.", "r²SCAN single point, 7 runs (cell with vacuum): from 32 s (72 atoms, 12 k-points) to 7.0 min (180 atoms, 6 k-points) on 16 vCPUs (AMD EPYC), summing to 15 min.", "r²SCAN single point, 5 runs (36 atoms): from 23 s (36 k-points) to 38 s (12 k-points, cell with vacuum) on 4 vCPUs (AMD EPYC), summing to 2.6 min.", "r²SCAN single point with band energies, 3 runs (cell with vacuum): from 92 s (72 atoms, 12 k-points, bands at 22 k-points) to 17 min (180 atoms, 6 k-points, bands at 14 k-points) on 16 vCPUs (AMD EPYC), summing to 28 min.", "r²SCAN single point with band energies, 2 runs (36 atoms, bands at 1 k-point): 24 s (18 k-points) and 24 s (16 k-points) on 4 vCPUs (AMD EPYC).", "HSE06 single point with band energies (36 atoms, 18 k-points, bands at 1 k-point): 2.5 min on 16 vCPUs (Intel Xeon).", "HSE06 single point (108 atoms, 2 k-points, cell with vacuum): 51 min on 32 vCPUs (AMD EPYC).", "HSE06 single point, 2 runs (6 k-points, cell with vacuum): 3.5 min (36 atoms) and 28 min (72 atoms) on 16 vCPUs (AMD EPYC).", "Together these used 69 vCPU-hours.", "These runs were for 3 cuts of its faces together."]}}